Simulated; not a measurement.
{"formula": "Sr4ZnIn3", "space_group": "P4/mmm", "property": "optical response and colour of a metal", "method": {"name": "r²SCAN", "program": "dft", "known_error": "In our tests on 21 metals, its reflectance near 633 nm missed the measured one by 4 percentage points in the median, but by 19 to 28 in copper, TiN and AuAl₂, and in an earlier test by 38 in VN."}, "notes": ["The spectrum is that of independent particles, without local fields or spin–orbit coupling. The free electrons' damping isn't calculated, but taken as 0.1 eV. The transitions between bands are smeared by 0.1 eV, and their lifetimes, which would smooth peaks and dips, are left out.", "A reflectance is a flat surface's at normal incidence, and the colour is that of its mirror reflection in daylight. They and ε are means over polarisations. The film is free-standing and has that mean ε, and the sunlight is AM1.5G. The sphere is far smaller than the wavelength, and a value for a range is a mean over photon energy.", "The lowest plasmon is taken as the first energy at which ε₁ rises through zero with an ε₂ under 2, or under 5 if that zero is sharp. The strongest peak of energy loss can lie far higher. Over 8 eV ε₁ often grazes zero, so the plasmon can be many eV wide, and another zero could have counted. Its energy hasn't been tested against measurement."], "values": {"unscreened_plasma_energy_of_free_electrons_eV": 4.87, "least_unscreened_plasma_energy_over_polarisations_eV": 4.06, "polarisation_of_plasmon_and_onset": "across c", "lowest_plasmon_eV": 10.05, "interband_onset_eV": null, "reflectance_percent": {"450 nm": 61, "550 nm": 60, "633 nm": 61, "650 nm": 62}, "permittivity_at_633_nm": {"ε1": -7.2, "ε2": 12}, "interband_ε2": {"0.5 eV": 56, "0.75 eV": 20, "1 eV": 17, "1.25 eV": 15, "1.5 eV": 15, "2 eV": 11, "3 eV": 5.2, "5 eV": 4.3}, "plasmonic_quality_−ε1/ε2_at_633_nm": 0.62, "colour_CIELAB": {"L*": 82, "a*": 0, "b*": -1, "C*": 1}, "sunlight_absorbed_by_an_opaque_piece_percent": 33, "daylight_through_a_10_nm_film_percent": 36, "width_of_hyperbolic_range_eV": 0.0, "absorption_of_a_small_sphere_in_water_um2_per_um3": {"400 to 700 nm": 31, "700 to 1350 nm": 6.9}, "mean_interband_ε2_from_800_to_2500_nm": 21}, "structure": {"cell": {"a": 4.012, "c": 16.161}, "sites": [["Sr", "2g", 0, 0, 0.1174], ["Sr", "2g", 0, 0, 0.3737], ["Zn", "1c", 0.5, 0.5, 0], ["In", "1d", 0.5, 0.5, 0.5], ["In", "2h", 0.5, 0.5, 0.2469]], "relaxed_in": "r²SCAN", "starting_structure": "a calculated one from the Alexandria database"}, "ground_state": {"method": "r²SCAN", "program": "dft", "energy_above_hull_meV_per_atom": 34, "magnetic_order": "none"}, "notes_on_the_results": {"notes": ["The free electrons' plasma energy is 4.87 eV (5.2 across c and 4.1 along c). The plasmon is given for light polarised across c, where the crystal conducts best. With the transitions between bands, the lowest plasmon lies at 10.05 eV, where that polarisation's ε₁ rises through zero and ε₂, with the free electrons' part, is 0.43.", "Up to 8 eV, the mean ε₂ of the transitions between bands has a local peak of 4.3 at 5.0 eV. For light polarised across c, the ε₂ of the transitions between bands is already over 1 at 0.3 eV, the lowest energy that is looked at, so no onset is given. A clear window, in which it stays under 1 just above the plasmon, is looked for only where the plasmon lies under 5 eV.", "At 633 nm, depending on the polarisation, it reflects 62% across c and 59% along c, a contrast of 3 points.", "Between 0.5 and 5 eV, a small sphere of it in water absorbs with its most prominent peak at 3.60 eV, where its cross-section for each volume is 100 μm² per μm³ and ε is −2.5 + 3.4i. The sphere's plasmon needs ε₁ near −3.5 and a small ε₂."]}, "run_times": {"this_property": ["r²SCAN single point with independent-particle optics (8 atoms, 256 k-points, 128-point k-mesh for the optics, 140 bands, k·p interpolation between the k-points): 60 s on 4 vCPUs (AMD EPYC)."]}}